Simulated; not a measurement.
{"formula": "Sr5Nb4O15", "space_group": "P-3c1", "property": "electronic permittivity and Born charges", "method": {"name": "HSE06 perturbation theory, with the ions held, on the structure from r²SCAN", "program": "dft", "known_error": "In our tests of HSE06 on 19 crystals without moments, the electronic permittivity was typically 2% from the measured one, and at worst 35% too low."}, "notes": ["The indices and the reflectance, at normal incidence, hold well below the gap and above the vibrations, and the polarisability is by Clausius and Mossotti's relation. A single permittivity is a mean over directions, and the single index and the reflectance follow from the mean electronic permittivity. The principal indices are listed lowest first, and the birefringence is their spread.", "Tensors have x along a and y in the plane of a and b, and a Born tensor is that of the atom at its site's listed position, with a row for each direction of the field. An element's sites are numbered in the structure's order.", "The structure's stability wasn't tested in HSE06.", "The remaining notes are on the crystal's structure and ground state.", "In a wide-gap oxide of Ti, V, Nb, Ta, Mo or W, the gap in r²SCAN is typically 0 to 15% below the measured edge of absorption, by our tests."], "values": {"electronic_permittivity": 4.24, "refractive_index": 2.06, "principal_refractive_indices": [1.973, 2.1, 2.1], "birefringence": 0.127, "reflectance_below_the_gap": 0.12, "electronic_polarisability_Å3_per_formula_unit": 39.6, "electronic_permittivity_tensor": [[4.41, 0, 0], [0, 4.41, 0], [0, 0, 3.89]], "born_charges_e": [{"site": "Sr1", "mean": 2.39, "tensor": [[2.67, 0, 0], [0, 2.67, 0], [0, 0, 1.84]]}, {"site": "Sr2", "mean": 2.92, "tensor": [[2.74, -0.08, 0], [0.08, 2.74, 0], [0, 0, 3.26]]}, {"site": "Sr3", "mean": 2.51, "tensor": [[2.7, -0.17, 0], [0.17, 2.7, 0], [0, 0, 2.14]]}, {"site": "Nb1", "mean": 5.92, "tensor": [[6.35, -0.23, 0], [0.23, 6.35, 0], [0, 0, 5.06]]}, {"site": "Nb2", "mean": 7.2, "tensor": [[7.84, 0.4, 0], [-0.4, 7.84, 0], [0, 0, 5.94]]}, {"site": "O1", "mean": -2.92, "tensor": [[-1.86, 0, 0], [0, -4.35, -1.88], [0, -1.6, -2.54]]}, {"site": "O2", "mean": -2.37, "tensor": [[-1.68, 0.39, 0.2], [0.45, -3.31, -0.69], [0.31, -0.82, -2.12]]}, {"site": "O3", "mean": -2.75, "tensor": [[-1.77, -0.13, -0.07], [-0.21, -4.11, -1.57], [-0.12, -1.43, -2.38]]}]}, "structure": {"cell": {"a": 5.672, "c": 22.955}, "sites": [["Sr", "2a", 0, 0, 0.25], ["Sr", "4d", "1/3", "2/3", 0.0297], ["Sr", "4d", "1/3", "2/3", 0.3583], ["Nb", "4c", 0, 0, 0.0906], ["Nb", "4d", "1/3", "2/3", 0.1972], ["O", "6f", 0.4568, 0, 0.25], ["O", "12g", 0.1024, 0.3321, 0.4444], ["O", "12g", 0.1198, 0.3322, 0.6539]], "relaxed_in": "r²SCAN", "starting_structure": "a measured one from the Crystallography Open Database"}, "ground_state": {"method": "r²SCAN", "program": "dft", "energy_above_hull_meV_per_atom": 0, "magnetic_order": "none"}, "notes_on_the_results": {"notes": ["The field's k-mesh was a little too coarse. So the response is corrected by two thirds of the change that r²SCAN shows from that mesh to a converged one, since HSE06's electronic permittivity changed by about that share in our tests. Uncorrected, its mean is 4.21."]}, "run_times": {"this_property": ["HSE06 single point (48 atoms, 9 k-points): 2.6 min on 16 vCPUs (AMD EPYC).", "HSE06 DFPT permittivity and Born charges with their ground state (48 atoms, 9 k-points): 11 min on 16 vCPUs (AMD EPYC).", "r²SCAN DFPT permittivity and Born charges with their ground state, 2 runs (48 atoms): 2.5 min (9 k-points) and 5.6 min (16 k-points, 128-point k-mesh for the field's response in a reduced basis) on 16 vCPUs.", "Together these used 5.8 vCPU-hours."]}}